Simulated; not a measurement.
{"formula": "Sr2Bi4Sb", "space_group": "Fmmm", "property": "Mössbauer parameters", "of": {"nucleus": "121Sb"}, "method": {"name": "r²SCAN+rVV10", "program": "dft", "known_error": "In our tests its isomer shifts missed 16 measured ones by 0.5 mm/s on average, and its quadrupole couplings missed 83 measured ones of various elements, three of them Sb's, by 10% in the median."}, "notes": ["The parameters are for atoms at rest. Velocities are for the γ ray of 37.13 keV. The coupling is eQVzz, for the ground level's tabulated quadrupole moment Q of −543 mb (Stone, IAEA, INDC(NDS)-0833, 2021).", "The isomer shift is against InSb, from the density at the nucleus by a straight line that is fitted to the measured shifts of 16 sites. In our tests that line put InSb itself at +0.47 mm/s, and not at zero. How well it ranks similar crystals hasn't been tested.", "Spin–orbit coupling is left out, which can move the gradients at and beside Bi and Sb. In our tests it moved some heavy elements' by next to nothing, and Bi's in Bi₂Se₃ by over half."], "values": {"sites": {"Sb": {"isomer_shift_mm_per_s": -2.62, "quadrupole_coupling_mm_per_s": -10.15, "Vzz_1e21_V_per_m2": 23.2, "asymmetry": 0.05, "Vzz_axis": "along c"}}}, "structure": {"cell": {"a": 9.545, "b": 9.647, "c": 10.314}, "sites": [["Sr", "8e", 0.25, 0.25, 0], ["Bi", "8c", 0, 0.25, 0.25], ["Bi", "8d", 0.25, 0, 0.25], ["Sb", "4a", 0, 0, 0]], "relaxed_in": "r²SCAN+rVV10", "starting_structure": "a calculated one from the Alexandria database"}, "ground_state": {"method": "r²SCAN+rVV10", "program": "dft", "energy_above_hull_meV_per_atom": 109, "magnetic_order": "none"}, "notes_on_the_results": {"notes": ["By Löwdin's projections, Sb's valence shell holds 1.70 s and 3.28 p electrons, of which the p orbital along the axis of Vzz holds 0.96 electrons, and the two across it 1.16 each on average. These counts move charge from anions to cations, so they compare only between sites with like neighbours, and to about 0.03 electron. In our tests such counts followed large changes of a gradient, but not always those of about 10%. In a few test crystals an s electron was worth about −19 mm/s of shift, and a p electron +1."]}, "run_times": {"this_property": ["r²SCAN+rVV10 single point with electric field gradients, 2 runs (7 atoms): 13 s (800 k-points) and 18 s (12×12×12 k-mesh) on 16 vCPUs (AMD EPYC).", "r²SCAN+rVV10 single point (7 atoms, 384 k-points): 30 s on 4 vCPUs (AMD EPYC).", "Together these used 10 vCPU-minutes."]}}